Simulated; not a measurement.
{"material": "amorphous SiO₂/largely crystalline HfO₂ with an oxide layer of Gd, at 3.6×10¹⁴ cations/cm²", "family": "thinner and thicker dipole layers between amorphous silica and largely crystalline hafnia", "design": {"dopant": "Gd", "codopant": null, "share": 50, "cations": 4}, "added_cations_1e14_per_cm2": {"Gd": 3.63}, "method": "Learned potentials made this structure. NEP89 quenched the two films, and PET-MAD relaxed them, and then, with every mass set to 25 u, melted the middle of the stack at 5000 K, held it at 3200 K for 4.5 ps, cooled it to 1400 K in 9 ps and then to 100 K, and relaxed it. r²SCAN in VASP at 420 eV (PAW, Γ point, dipole correction) then relaxed it for up to 12 steps, towards 0.12 eV/Å. Atoms tagged 0 stayed where the potentials put them, and those tagged 2 moved as one body. A threshold shift is the vacuum step of a blank, which is the same stack with a layer of HfO₂, less this stack's. The learned potential is poor for open 4f shells, so it melted Y in place of Gd, and only the DFT relaxation tells the two apart. There Gd is trivalent, with its 4f electrons held in the core, so their levels are left out of the gap. Our DFT code has no PAW file of Eu, Gd or Yb with 4f in the core, so VASP calculated these cells. The undoped ones are our DFT code's. The blank's layer has as many cations as this one. What HSE06 adds to the blank is taken from a blank with eight. No cell was tested for whether bonds still join the silica to the hafnia.", "check_against_measurements": "At this dose the method failed its check. With La, Al and Y, mean shifts from the blank were 0.165 V off, where predicting no shift gives 0.166, though the three came out in the measured order. From the stack with no layer, which wasn't the check's zero, they were 0.05 V off. The measured values were interpolated or scaled from other doses, and the other elements and quantities are unchecked at this one. Measured with Gd alone, in other stacks: about −0.35 V from a cap of unknown dose, though +0.11 V without the gate's silicon overlayer (Caraveo-Frescas et al., Applied Physics Letters, 2012).", "limits": "There is no silicon channel, gate metal or fixed charge, and the layer was put at the interface by hand. The potentials have no explicit long-range electrostatics. PET-MAD's energies favour large dipoles more than r²SCAN's do, so it probably exaggerates differences between layers. The slab's free faces can set its gap. The melt's height is fixed by an assumed volume for each oxide, which the added thickness mostly repeats.", "note": "This is one small glass. Its step scatters from glass to glass by 0.6 to 1.2 V, depending on the layer, so only the mean of many is a prediction. A state's shares are of its weight inside VASP's PAW spheres, and another division would give other shares.", "zero_of_the_shifts": "The blank only adds HfO₂ to HfO₂, which should shift nothing, yet its vacuum step lies 0.21 ± 0.05 V from that of the stack with no layer, for an unknown cause. So the zero of these shifts is unsure by about that much, and those from the blank were mostly more negative than the measured ones.", "threshold_shift_of_all_cells_V": {"mean": -0.266, "standard_error": 0.08, "cells": 127, "mean_from_the_stack_with_no_layer": -0.051}, "r2SCAN": {"vacuum_step_hafnia_less_silica_eV": -0.421, "slab_gap_eV": 4.426, "highest_filled_state_shares": {"O": 0.95, "Si": 0.0, "Hf": 0.05, "Gd": 0.0}, "lowest_empty_state_shares": {"O": 0.2, "Si": 0.02, "Hf": 0.64, "Gd": 0.14}, "threshold_shift_V": -0.97, "largest_force_left_eV_per_angstrom": 0.348, "dopants": {"Gd": {"effective_coordination_number": 4.8, "oxygen_bond_angstrom": 2.259, "share_of_its_oxygens_on_Si": 0.35, "share_of_its_oxygens_on_Hf": 0.8}}, "Si_O_Si_bridges": 45, "oxygens_on_one_Si": 6, "O_O_bonds": 0}, "structure_from_the_learned_potentials": {"cell_angstrom": [10.5, 10.5, 28.0], "elements": "O O O O O O O O O O Si O O Si O Si O Si Si Si O O Si O Si Si O O O O O O O O O Si Si Si Si O O O O Si Si Si Si O O O O O O Si O Si Si Si O Si Si O O O Si O O O O O O O O O Hf O O Hf O O O O Hf Hf O Hf Hf O O O O O O O Hf Hf Hf O O O Hf O O O O Hf O O O O O Hf Hf O O O O Hf O O O Hf Hf O O Hf Hf O O O Hf O Hf O O Hf Hf O Hf O Hf O O O Gd O Gd O O O Gd Gd O O", "tags": "1111110101100110011011001100011111101000000011001010110101000101010000002122121222221111211211111221122111122212122222112121221122222111112122111111111111", "positions_angstrom": [[2.029, 5.061, 11.988], [4.227, 6.635, 12.683], [9.239, 10.233, 10.716], [1.225, 0.494, 10.075], [0.614, 2.763, 11.366], [0.122, 4.108, 13.519], [4.453, 9.65, 6.772], [9.605, 1.027, 13.059], [8.537, 1.467, 6.323], [8.569, 6.963, 10.975], [3.614, 5.375, 11.807], [7.376, 3.233, 5.01], [0.946, 4.693, 7.012], [3.694, 2.547, 12.555], [5.589, 0.084, 10.54], [6.876, 3.673, 8.934], [5.668, 2.308, 6.535], [5.654, 0.162, 12.15], [1.603, 2.065, 10.313], [7.638, 4.477, 6.051], [7.588, 4.684, 9.988], [6.963, 2.119, 9.455], [7.037, 1.801, 5.796], [3.736, 7.984, 8.831], [10.411, 0.732, 14.459], [10.345, 10.296, 9.544], [4.227, 7.091, 6.424], [0.634, 2.072, 6.604], [2.06, 8.692, 6.905], [8.911, 8.939, 12.859], [4.852, 2.394, 17.063], [3.907, 5.74, 10.251], [7.218, 0.4, 12.469], [3.009, 2.125, 11.141], [10.091, 5.005, 10.978], [10.15, 5.696, 7.036], [8.438, 7.352, 12.584], [1.544, 3.213, 7.341], [5.978, 0.838, 9.182], [6.539, 0.26, 5.419], [0.088, 8.867, 8.738], [5.784, 6.479, 8.401], [7.687, 3.846, 7.549], [4.573, 2.698, 7.661], [5.429, 7.697, 12.309], [4.744, 6.942, 9.546], [0.469, 8.68, 7.156], [9.09, 5.178, 5.911], [5.582, 7.678, 10.7], [5.279, 3.87, 8.576], [5.116, 9.24, 12.742], [10.352, 9.984, 6.38], [4.405, 4.024, 12.299], [8.743, 10.438, 12.238], [9.738, 0.863, 8.51], [0.575, 4.259, 11.993], [5.798, 6.813, 6.794], [8.935, 5.635, 10.069], [4.536, 1.378, 8.617], [9.944, 0.983, 6.91], [3.575, 8.362, 7.242], [6.844, 7.255, 12.946], [6.461, 5.6, 5.964], [1.845, 3.05, 16.94], [6.073, 9.755, 6.635], [4.83, 1.399, 12.814], [9.519, 5.755, 8.529], [6.605, 8.215, 6.483], [3.15, 3.108, 7.001], [6.627, 10.364, 8.051], [1.504, 2.949, 8.929], [10.481, 7.232, 6.639], [4.666, 1.227, 21.172], [4.887, 4.979, 17.274], [1.164, 7.948, 22.562], [1.161, 9.202, 20.979], [0.516, 7.868, 16.836], [6.412, 5.364, 21.462], [6.396, 7.809, 19.205], [1.166, 6.476, 21.174], [6.412, 3.989, 22.932], [8.16, 9.204, 20.979], [9.913, 5.365, 21.462], [4.665, 2.696, 22.564], [4.808, 7.486, 17.259], [1.279, 3.761, 18.831], [9.673, 0.905, 17.34], [9.777, 5.025, 19.319], [8.163, 6.479, 21.172], [10.296, 5.033, 15.958], [10.472, 2.126, 15.342], [1.166, 3.951, 20.982], [8.124, 7.497, 17.295], [4.768, 10.304, 17.332], [3.148, 6.197, 17.464], [1.056, 9.017, 18.733], [1.326, 3.967, 15.21], [2.915, 1.549, 22.989], [2.913, 3.99, 22.94], [9.812, 10.362, 19.231], [8.231, 3.638, 18.827], [9.908, 1.55, 22.989], [2.915, 6.8, 22.99], [6.443, 5.072, 19.341], [8.024, 2.301, 17.018], [6.463, 6.395, 17.78], [1.27, 5.554, 17.931], [6.413, 9.24, 22.937], [8.164, 1.232, 21.163], [4.663, 6.479, 21.17], [2.905, 10.266, 19.313], [9.911, 0.114, 21.463], [4.725, 3.654, 18.896], [6.412, 6.798, 22.989], [9.913, 6.8, 22.988], [4.669, 9.203, 20.977], [4.66, 3.952, 20.981], [2.913, 0.114, 21.462], [6.334, 10.34, 19.374], [10.065, 2.588, 18.576], [1.162, 1.227, 21.179], [4.592, 8.951, 18.818], [4.665, 7.948, 22.561], [7.962, 10.284, 17.467], [2.914, 9.241, 22.931], [8.163, 2.698, 22.558], [6.372, 1.051, 17.731], [6.475, 2.516, 19.134], [8.163, 3.956, 20.976], [6.418, 1.547, 22.986], [8.162, 7.949, 22.563], [9.912, 3.992, 22.933], [6.416, 0.112, 21.461], [3.235, 5.134, 19.257], [9.42, 10.37, 15.464], [9.871, 6.296, 17.623], [8.161, 8.888, 18.915], [2.824, 5.307, 15.57], [1.163, 2.7, 22.566], [1.04, 0.043, 17.347], [2.914, 5.362, 21.466], [9.908, 9.241, 22.934], [9.921, 7.792, 19.148], [2.985, 2.59, 19.161], [2.944, 1.126, 17.52], [8.061, 4.966, 17.297], [10.35, 8.423, 14.855], [2.752, 7.868, 18.617], [9.358, 6.703, 13.711], [1.074, 10.159, 14.206], [8.555, 3.829, 15.286], [4.682, 3.863, 15.325], [6.605, 4.149, 14.736], [2.922, 2.824, 13.982]]}, "structure_after_r2SCAN": {"cell_angstrom": [10.5, 10.5, 28.0], "elements": "O O O O O O O O O O Si O O Si O Si O Si Si Si O O Si O Si Si O O O O O O O O O Si Si Si Si O O O O Si Si Si Si O O O O O O Si O Si Si Si O Si Si O O O Si O O O O O O O O O Hf O O Hf O O O O Hf Hf O Hf Hf O O O O O O O Hf Hf Hf O O O Hf O O O O Hf O O O O O Hf Hf O O O O Hf O O O Hf Hf O O Hf Hf O O O Hf O Hf O O Hf Hf O Hf O Hf O O O Gd O Gd O O O Gd Gd O O", "tags": "1111110101100110011011001100011111101000000011001010110101000101010000002122121222221111211211111221122111122212122222112121221122222111112122111111111111", "positions_angstrom": [[2.06, 4.99, 12.038], [4.264, 6.543, 12.696], [9.254, 10.167, 10.69], [1.267, 0.429, 10.001], [0.746, 2.648, 11.342], [0.196, 3.817, 13.485], [4.453, 9.65, 6.772], [9.745, 0.791, 13.055], [8.537, 1.467, 6.323], [8.602, 6.867, 10.944], [3.64, 5.305, 11.8], [7.376, 3.233, 5.01], [0.946, 4.693, 7.012], [3.803, 2.42, 12.355], [5.659, 0.019, 10.52], [6.876, 3.673, 8.934], [5.668, 2.308, 6.535], [5.749, 0.044, 12.127], [1.677, 1.983, 10.238], [7.638, 4.477, 6.051], [7.624, 4.627, 10.0], [6.956, 2.116, 9.445], [7.037, 1.801, 5.796], [3.736, 7.984, 8.831], [10.743, 0.326, 14.279], [10.349, 10.28, 9.53], [4.227, 7.091, 6.424], [0.634, 2.072, 6.604], [2.06, 8.692, 6.905], [8.994, 8.75, 12.797], [5.29, 1.784, 16.815], [3.868, 5.736, 10.244], [7.304, 0.226, 12.499], [3.145, 1.996, 10.947], [10.15, 4.877, 10.948], [10.15, 5.696, 7.036], [8.483, 7.195, 12.557], [1.544, 3.213, 7.341], [5.978, 0.838, 9.182], [6.539, 0.26, 5.419], [0.088, 8.867, 8.738], [5.784, 6.479, 8.401], [7.687, 3.846, 7.549], [4.573, 2.698, 7.661], [5.469, 7.602, 12.327], [4.733, 6.926, 9.549], [0.469, 8.68, 7.156], [9.09, 5.178, 5.911], [5.596, 7.614, 10.713], [5.279, 3.87, 8.576], [5.16, 9.155, 12.744], [10.352, 9.984, 6.38], [4.46, 3.927, 12.17], [8.82, 10.256, 12.236], [9.738, 0.863, 8.51], [0.629, 4.131, 11.984], [5.798, 6.813, 6.794], [8.985, 5.548, 10.069], [4.536, 1.378, 8.617], [9.944, 0.983, 6.91], [3.575, 8.362, 7.242], [6.888, 7.142, 12.945], [6.461, 5.6, 5.964], [2.314, 2.564, 16.712], [6.073, 9.755, 6.635], [4.982, 1.347, 12.731], [9.519, 5.755, 8.529], [6.605, 8.215, 6.483], [3.15, 3.108, 7.001], [6.627, 10.364, 8.051], [1.504, 2.949, 8.929], [10.481, 7.232, 6.639], [5.072, 0.548, 20.93], [5.239, 4.368, 17.083], [1.57, 7.269, 22.32], [1.567, 8.523, 20.736], [0.902, 7.312, 16.657], [6.819, 4.685, 21.219], [6.788, 7.173, 18.979], [1.572, 5.798, 20.932], [6.818, 3.31, 22.69], [8.566, 8.525, 20.737], [10.319, 4.686, 21.219], [5.072, 2.018, 22.321], [5.194, 6.865, 17.061], [1.705, 3.169, 18.611], [10.079, 0.318, 17.196], [10.161, 4.392, 19.097], [8.569, 5.801, 20.929], [10.602, 4.575, 15.81], [10.906, 1.665, 15.205], [1.573, 3.272, 20.74], [8.511, 6.88, 17.112], [5.203, 9.676, 17.101], [3.521, 5.602, 17.287], [1.454, 8.4, 18.507], [1.63, 3.536, 15.091], [3.321, 0.87, 22.747], [3.319, 3.311, 22.698], [10.221, 9.739, 19.017], [8.614, 3.019, 18.607], [10.315, 0.872, 22.747], [3.321, 6.122, 22.747], [6.832, 4.425, 19.11], [8.424, 1.688, 16.838], [6.845, 5.769, 17.569], [1.651, 4.978, 17.754], [6.819, 8.562, 22.695], [8.57, 0.553, 20.921], [5.07, 5.8, 20.928], [3.315, 9.632, 19.07], [10.317, -0.565, 21.22], [5.118, 3.011, 18.671], [6.818, 6.119, 22.746], [10.319, 6.121, 22.745], [5.076, 8.524, 20.734], [5.067, 3.273, 20.738], [3.319, -0.564, 21.219], [6.738, 9.691, 19.138], [10.489, 1.996, 18.348], [1.569, 0.548, 20.936], [4.996, 8.326, 18.583], [5.071, 7.269, 22.319], [8.376, 9.672, 17.269], [3.32, 8.562, 22.688], [8.57, 2.019, 22.316], [6.786, 0.424, 17.518], [6.862, 1.877, 18.912], [8.57, 3.277, 20.734], [6.824, 0.868, 22.744], [8.569, 7.27, 22.32], [10.318, 3.313, 22.691], [6.822, -0.567, 21.219], [3.601, 4.471, 19.048], [9.819, 9.912, 15.299], [10.245, 5.711, 17.463], [8.546, 8.256, 18.694], [3.154, 4.848, 15.387], [1.57, 2.021, 22.324], [1.417, -0.563, 17.117], [3.32, 4.683, 21.224], [10.314, 8.563, 22.692], [10.323, 7.194, 18.952], [3.395, 1.948, 18.914], [3.351, 0.505, 17.253], [8.42, 4.356, 17.114], [10.716, 7.96, 14.691], [3.145, 7.261, 18.4], [9.455, 6.454, 13.577], [1.345, 9.756, 13.85], [8.887, 3.302, 15.077], [4.977, 3.314, 15.114], [6.905, 3.698, 14.564], [2.964, 2.549, 13.73]]}, "run_times": ["melt and quench of 2 cells with the learned potential PET-MAD, 64 runs (154 atoms): 1,945 to 4,539 s each on 4 vCPUs (AMD EPYC, Intel Xeon).", "r²SCAN relaxation in VASP, 128 runs (154 atoms): 628 to 22,147 s each on 16 vCPUs (AMD EPYC, Intel Xeon).", "HSE06 single point in VASP, 4 runs (154 atoms): 990 to 1,889 s each on 16 vCPUs (AMD EPYC)."]}